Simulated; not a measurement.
{"material": "amorphous Si₆₂Al₃₈ oxynitride with 43% N", "nominal_atomic_percent": {"Al": 15.26, "N": 25.73, "O": 34.11, "Si": 24.9}, "how_its_cells_were_made": "The learned potential PET-MAD-S 1.6 cooled 6 melts of about 97 atoms (starting temperature 4000 to 4300 K) at 87 to 94 K/ps, with its pressure corrected to DFT's, to 45% of their starting temperature, and then to 300 K in a few ps. VASP, in r²SCAN+rVV10 without spin, then relaxed each glass's atoms and volume at 0 K. Springs kept the hot anions from pairing. So fast a quench leaves more disorder than a real glass has, and the composition may really crystallise or unmix.", "cells": 6, "density": {"method": "The volume that VASP's r²SCAN+rVV10 gave after the learned potential's quench.", "known_error": "It was 4% from the measured density (root mean square) in 45 oxide glasses and dense films.", "g_per_cm3": 2.92}, "thermal_conductivity": {"method": "Calculated by the harmonic theory of Allen and Feldman, in r²SCAN+rVV10 without spin, by our plane-wave PAW DFT code. That relaxed each cell's atoms again at its volume, to 0.003 eV/Å, and found its force constants by perturbation theory, at 500 eV and Γ. They were interpolated to 4×4×4 wavevectors, with the long-ranged forces of the Born charges. A mode's diffusivity sums its couplings to the others by the heat flux, and we gave that sum's delta function a Gaussian's standard deviation of 1.7 meV, which is four spacings of the lower half of the modes. The modes have Bose–Einstein statistics, and the structure is frozen at every temperature. Anharmonicity, the long free paths of sound waves, any electrons' heat and a film's interfaces are left out.", "known_error": "It usually reads low, and it failed its check on films. For about 55 bulk oxide glasses at room temperature, it gave a median 0.8 of the measured value, and 0.65 to 1.1 for eight in ten. About a quarter of those were measured as diffusivities, which we multiplied by our own heat capacities. For 19 oxide and nitride films the median was 0.8 too, but that range was 0.5 to 1.6, and it predicted the changes between one laboratory's films no better than assuming none. In–Zn and In–Ga–Zn oxides read 0.45 to 0.75, and no oxide of Hf or Zr could be checked. Other temperatures are nearly unchecked, and the cold values can be much lower still, as Si₃N₄'s was at 100 K.", "numerical_tests": "In tests on three to fourteen oxide cells each, other k-points, a higher cutoff or HSE06 moved the value at 300 K by under 2%. Twice the atoms moved Al₂O₃'s by 2%, and SiO₂'s by −1 ± 8%. VASP's force constants, with our own sum, agreed within 3% in two cells.", "cautions": ["Some of these results are doubtful; see the notes after them."], "at_300_k_w_per_m_k": 1.27, "its_standard_error_over_the_cells": 0.02, "by_cell_at_300_k_w_per_m_k": {"1": 1.25, "2": 1.35, "3": 1.29, "4": 1.24, "5": 1.19, "6": 1.32}, "thermal_diffusivity_at_300_k_mm2_per_s": 0.594, "by_temperature_w_per_m_k": {"100 K": 0.499, "150 K": 0.782, "200 K": 0.996, "250 K": 1.15, "300 K": 1.27, "400 K": 1.43, "500 K": 1.53, "600 K": 1.59}, "notes_on_the_results": {"cautions": ["In cells 1, 4 and 6, halving or doubling the Gaussian changes the value at 100 K by 10 to 13%."]}}, "minimum_thermal_conductivity": {"method": "Cahill and Pohl's formula, for comparison, with the speeds of sound from Voigt's averages of VASP's r²SCAN+rVV10 elastic constants. For those a learned potential proposed how the ions follow a strain.", "known_error": "For about 75 oxides and nitrides, the value at 300 K was a median 1.0 times the measured one, and 0.7 to 1.6 for eight in ten. Such cells' Young's moduli average about a fifth under the measured ones, so the speeds are probably a tenth low.", "longitudinal_and_transverse_speeds_km_per_s": [8.5, 4.82], "at_300_k_w_per_m_k": 1.4, "at_high_temperature_w_per_m_k": 2.0}, "thermodynamics": {"method": "Our harmonic sums over the same r²SCAN+rVV10 modes of our DFT code, at constant volume.", "known_error": "They weren't checked against measurements. They leave out anharmonicity, expansion, the glass transition and the configurational entropy.", "heat_capacity_j_per_g_k": {"100 K": 0.207, "150 K": 0.367, "200 K": 0.51, "250 K": 0.632, "300 K": 0.733, "400 K": 0.882, "500 K": 0.979, "600 K": 1.04}, "vibrational_entropy_at_300_k_j_per_k_and_mole_of_atoms": 12.0, "zero_point_energy_mev_per_atom": 103.0}, "vibrations": {"method": "Our sums over the same harmonic r²SCAN+rVV10 modes and Allen–Feldman diffusivities of our DFT code, with the cells pooled. A participation ratio is 1 where all atoms share a mode's energy equally.", "known_error": "They weren't checked against measurements. In four cells of various glasses, VASP's wavenumbers agreed within about 5 cm⁻¹ (root mean square). So small a cell describes the lowest band poorly, and overstates a localised mode's participation ratio.", "columns": ["per cent of the modes", "their mean diffusivity in mm²/s", "per cent of the conductivity at 300 K", "their mean participation ratio at Γ", "per cent of the infrared intensity at Γ, by the Born charges of every cell"], "by_wavenumber_per_cm": {"0 to 100": [2.0, 1.546, 8.6, 0.28, 0.2], "100 to 200": [9.8, 0.83, 22.0, 0.46, 1.1], "200 to 300": [13.1, 0.706, 23.3, 0.46, 2.5], "300 to 400": [13.9, 0.617, 19.4, 0.49, 5.4], "400 to 500": [11.5, 0.493, 11.2, 0.47, 7.6], "500 to 600": [8.9, 0.435, 6.4, 0.41, 7.6], "600 to 700": [9.0, 0.35, 4.3, 0.36, 10.4], "700 to 800": [8.3, 0.234, 2.1, 0.27, 12.2], "800 to 900": [6.5, 0.199, 1.1, 0.19, 16.0], "900 to 1000": [6.0, 0.196, 0.7, 0.14, 15.8], "1000 to 1100": [6.4, 0.243, 0.7, 0.16, 13.7], "1100 to 1200": [4.0, 0.223, 0.3, 0.1, 6.3], "1200 to 1300": [0.6, 0.085, 0.0, 0.04, 1.1]}}, "dielectric_response": {"method": "Perturbation theory in r²SCAN+rVV10 by our DFT code, on a shifted 2×2×2 mesh, with the ions' part from the harmonic modes at Γ. One soft mode can dominate that part in a cell, so these are medians over every cell.", "known_error": "These weren't themselves checked against measurements. In 356 oxide cells both constants were a median 2% above those of a method in VASP, whose static constant erred by about 25% against measured oxides. That one was 1.6 to 1.8 times too high for five of nine films with much La or Zr, and only 0.4 to 0.6 of the four highest measured constants, those of Nb₂O₅, SrTa₂O₆, LaLuO₃ and a bismuth borate.", "electronic_dielectric_constant": 3.2, "static_dielectric_constant": 7.7, "mean_born_charges_e": {"Al": 2.78, "N": -2.24, "O": -1.91, "Si": 3.21}}, "run_times": ["r²SCAN+rVV10 relaxation, perturbation theory with a field and Allen–Feldman sums in our DFT code, 6 runs (95 to 97 atoms): 307 to 417 s each on 16 vCPUs (AMD EPYC)."]}